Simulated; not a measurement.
{"formula": "Ca2Ga2Sn", "space_group": "Cmmm", "property": "Bader charges", "method": {"name": "r²SCAN, with Bader's analysis of the density", "program": "our DFT code", "known_error": "In our tests on over 100 crystals, our DFT code's and VASP's mean charges of an element differed by 0.01 e in the median, and by about 0.3 e at most, in perchlorates, where our DFT code's match a calculation with all the electrons."}, "notes": ["A Bader charge is not an oxidation state: in a salt it's usually smaller, and in an alloy it also counts how the atoms share the space.", "Our own script averages the atoms' charges, and gives any maximum of the density on a bond between two like atoms of a non-metal or metalloid to those atoms.", "Electrons between the atoms, as in an electride, count as an atom's unless the density has a maximum there.", "The values leave out spin–orbit coupling."], "values": {"mean_charges_e": {"Ca": 1.32, "Ga": -0.74, "Sn": -1.16}, "mean_basin_volumes_Å3": {"Ca": 14.5, "Ga": 26.0, "Sn": 38.1}}, "structure": {"cell": {"a": 4.47, "b": 14.805, "c": 3.599}, "sites": [["Ca", "4i", 0, 0.1174, 0], ["Ga", "4j", 0, 0.2949, 0.5], ["Sn", "2c", 0.5, 0, 0.5]], "relaxed_in": "r²SCAN", "starting_structure": "a calculated one from the Alexandria database"}, "ground_state": {"method": "r²SCAN", "program": "our DFT code", "energy_above_hull_meV_per_atom": 103, "magnetic_order": "none"}, "run_times": {"this_property": ["Our DFT code, r²SCAN single point with Bader charges (5 atoms, 768 k-points): 17 s on 4 vCPUs (AMD EPYC)."]}}